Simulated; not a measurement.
{"material": "amorphous Ta₆₇Si₃₃ oxide", "nominal_atomic_percent": {"O": 70.01, "Si": 9.9, "Ta": 20.09}, "how_its_cells_were_made": "The learned potential PET-MAD-S 1.6 cooled 6 melts of about 100 atoms (starting temperature 4200 to 4500 K) at 92 to 99 K/ps, with its pressure corrected to DFT's, to 45% of their starting temperature, and then to 300 K in a few ps. VASP, in r²SCAN+rVV10 without spin, then relaxed each glass's atoms and volume at 0 K. Springs kept the hot anions from pairing. So fast a quench leaves more disorder than a real glass has, and the composition may really crystallise or unmix.", "cell": "Number 5 of 6. One cell's values scatter about the glass's.", "atoms_in_the_cell": {"O": 70, "Si": 10, "Ta": 20}, "structure": {"method": "A learned potential's quench, last relaxed in r²SCAN+rVV10 by our DFT code.", "cubic_cell_side_angstrom": 11.226, "positions_angstrom": {"O": [[1.54, 2.76, 7.07], [9.39, 10.61, 6.09], [7.01, 11.04, 1.64], [3.59, 9.49, 3.2], [0.87, 2.44, 4.59], [1.51, 7.34, 9.65], [3.74, 9.04, 5.66], [4.84, 0.58, 8.99], [0.75, 8.1, 1.08], [3.19, 2.68, 0.06], [1.92, 10.45, 1.4], [11.18, 2.9, 9.16], [10.2, 8.07, 5.45], [7.64, 0.27, 8.84], [7.61, 6.55, 6.58], [8.16, 3.88, 1.8], [10.32, 4.14, 7.29], [9.0, 5.91, 8.83], [10.36, 1.57, 7.08], [9.19, 1.1, 1.9], [5.4, 7.32, 4.9], [3.49, 5.53, 4.06], [6.91, 9.49, 5.54], [6.09, 8.9, 2.87], [6.58, 6.46, 8.93], [9.38, 3.54, 10.81], [4.21, 7.75, 9.35], [10.3, 10.56, 8.5], [6.41, 2.47, 3.63], [4.09, 5.12, 10.31], [2.53, 6.14, 1.52], [2.13, 1.16, 9.48], [0.7, 9.56, 3.57], [6.65, 5.65, 2.91], [1.48, 8.74, 6.93], [1.95, 7.64, 4.63], [6.36, 5.01, 0.24], [5.53, 0.11, 4.17], [8.32, 6.48, 0.99], [8.92, 10.89, 11.15], [0.75, 11.05, 6.2], [5.66, 2.94, 9.71], [10.41, 9.84, 1.54], [4.55, 10.0, 0.77], [10.59, 3.6, 2.76], [3.2, 6.68, 7.12], [0.26, 2.17, 0.61], [10.36, 7.04, 2.76], [7.92, 3.05, 8.46], [8.17, 7.57, 4.14], [5.5, 7.42, 0.67], [1.89, 3.96, 2.77], [2.9, 9.97, 8.86], [8.23, 8.97, 1.42], [1.46, 4.57, 10.59], [6.11, 1.87, 6.72], [4.36, 4.27, 1.9], [8.76, 5.16, 4.63], [3.71, 2.64, 5.08], [0.33, 5.15, 4.61], [9.72, 8.47, 10.45], [5.96, 2.26, 0.99], [5.93, 4.59, 5.52], [10.74, 6.08, 0.25], [3.99, 0.77, 2.18], [3.19, 0.71, 7.09], [2.55, 0.04, 4.58], [6.93, 9.33, 10.38], [8.79, 10.34, 3.38], [8.28, 8.48, 8.25]], "Si": [[7.38, 5.27, 1.5], [10.55, 11.19, 7.03], [3.27, 0.31, 8.66], [3.1, 5.0, 2.56], [8.84, 10.64, 1.63], [0.02, 2.84, 7.5], [0.72, 9.5, 1.94], [7.91, 6.92, 8.11], [3.46, 10.45, 1.91], [0.62, 3.79, 3.74]], "Ta": [[7.06, 6.11, 4.74], [8.68, 9.34, 4.91], [2.22, 1.54, 5.66], [10.14, 6.46, 4.45], [9.76, 7.75, 0.93], [5.29, 6.53, 10.24], [1.8, 9.57, 5.14], [6.26, 9.13, 0.87], [5.54, 2.83, 5.23], [8.74, 9.94, 9.54], [6.41, 1.62, 8.59], [9.33, 4.06, 8.99], [1.43, 2.63, 10.53], [1.3, 6.33, 0.05], [3.52, 6.96, 5.31], [5.84, 1.06, 2.42], [5.32, 9.47, 4.42], [4.85, 3.58, 0.13], [2.57, 8.17, 8.35], [9.66, 2.79, 1.35]]}}, "density": {"method": "The volume that VASP's r²SCAN+rVV10 gave after the learned potential's quench.", "known_error": "It was 4% from the measured density (root mean square) in 45 oxide glasses and dense films.", "g_per_cm3": 5.89}, "thermal_conductivity": {"method": "Calculated by the harmonic theory of Allen and Feldman, in r²SCAN+rVV10 without spin, by our plane-wave PAW DFT code. That relaxed the cell's atoms again at its volume, to 0.003 eV/Å, and found its force constants by perturbation theory, at 500 eV and Γ. They were interpolated to 4×4×4 wavevectors, with the long-ranged forces of the Born charges. A mode's diffusivity sums its couplings to the others by the heat flux, and we gave that sum's delta function a Gaussian's standard deviation of 1.2 meV, which is four spacings of the lower half of the modes. The modes have Bose–Einstein statistics, and the structure is frozen at every temperature. Anharmonicity, the long free paths of sound waves, any electrons' heat and a film's interfaces are left out.", "known_error": "It usually reads low, and it failed its check on films. For about 55 bulk oxide glasses at room temperature, it gave a median 0.8 of the measured value, and 0.65 to 1.1 for eight in ten. About a quarter of those were measured as diffusivities, which we multiplied by our own heat capacities. For 19 oxide and nitride films the median was 0.8 too, but that range was 0.5 to 1.6, and it predicted the changes between one laboratory's films no better than assuming none. In–Zn and In–Ga–Zn oxides read 0.45 to 0.75, and no oxide of Hf or Zr could be checked. Other temperatures are nearly unchecked, and the cold values can be much lower still, as Si₃N₄'s was at 100 K.", "at_300_k_w_per_m_k": 0.593, "along_x_y_and_z_at_300_k_w_per_m_k": [0.596, 0.596, 0.588], "by_temperature_w_per_m_k": {"100 K": 0.314, "150 K": 0.416, "200 K": 0.491, "250 K": 0.548, "300 K": 0.593, "400 K": 0.658, "500 K": 0.699, "600 K": 0.726}}, "dielectric_response": {"method": "Perturbation theory in r²SCAN+rVV10 by our DFT code, on a shifted 2×2×2 mesh, with the ions' part from the harmonic modes at Γ. One soft mode can dominate that part in a cell.", "known_error": "These weren't themselves checked against measurements. In 356 oxide cells both constants were a median 2% above those of a method in VASP, whose static constant erred by about 25% against measured oxides. That one was 1.6 to 1.8 times too high for five of nine films with much La or Zr, and only 0.4 to 0.6 of the four highest measured constants, those of Nb₂O₅, SrTa₂O₆, LaLuO₃ and a bismuth borate.", "electronic_dielectric_constant": 3.53, "static_dielectric_constant": 11.2, "mean_born_charges_e": {"O": -2.21, "Si": 4.0, "Ta": 5.75}}, "run_times": ["r²SCAN+rVV10 relaxation, perturbation theory with a field and Allen–Feldman sums in our DFT code (100 atoms): 505 s on 16 vCPUs (AMD EPYC)."]}